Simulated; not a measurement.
{"formula": "HfV2", "space_group": "Fd-3m", "property": "sound speeds, the Debye temperature, and rough estimates of the thermal conductivity", "method": {"name": "Christoffel's equation for sound, starting from the crystal as relaxed in optB86b-vdW", "program": "VASP 6.6.1", "run_in": "optB86b-vdW", "by_quantity": ["Debye temperature, longitudinal speed of sound, transverse speed of sound: optB86b-vdW, from the elastic constants"], "in_general": "The elastic constants, from strained cells in the ground state's own method, give the speeds and the Debye temperature. Cahill's model gives the conductivity of a glass, and Slack's formula a rough one for the crystal, with no scattering calculated and the anharmonicity guessed from Poisson's ratio. In our test on 51 measured crystals, with r²SCAN's elastic constants, Slack's was typically off by a factor of 2.6, either way. The ground state's own program gives the stresses. Our own scripts fit the elastic constants to them, and apply the published formulas."}, "structure": {"origin_choice": 2, "cell": {"a": 7.25}, "sites": [["Hf", "8a", 0.125, 0.125, 0.125], ["V", "16d", 0.5, 0.5, 0.5]], "relaxed_in": "optB86b-vdW", "starting_structure": "a measured one from the Crystallography Open Database"}, "values": {"longitudinal_sound_speed_of_a_polycrystal_in_km/s": 4.01, "shear_sound_speed_of_a_polycrystal_in_km/s": 0.54, "Debye_mean_of_the_sound_speeds_in_km/s": 0.61, "highest_sound_speed_in_any_direction_in_km/s": 4.04, "lowest_sound_speed_in_any_direction_in_km/s": 0.46, "acoustic_impedance_of_a_polycrystal_in_MRayl": 39.1, "Debye_temperature_from_the_elastic_constants_in_K": 73, "least_lattice_thermal_conductivity_at_300_K_by_Cahill's_model_in_W/(m_K)": 0.41, "lattice_thermal_conductivity_at_300_K_by_Slack's_formula_in_W/(m_K)": null}, "notes_on_the_results": {"notes": ["Sound, from the elastic constants by VASP's optB86b-vdW: in a polycrystal 4.01 km/s lengthwise and 0.54 in shear, from a bulk modulus of 153 GPa, a shear modulus of 2.9 GPa and a density of 9.77 g/cm³. Its acoustic impedance is 39.1 MRayl.", "The three waves' speeds in km/s are 4.04, 0.46 and 0.46 along a. Over all directions they range from 0.46 to 4.04.", "Debye temperature: 73 K, from a mean speed of 0.61 km/s, which is over the single crystal's directions and weights the slowest waves most.", "Cahill's model gives 0.41 W/(m K) at 300 K for the conductivity that its lattice would have as a glass, which is roughly the least that it could have.", "In optB86b-vdW it is a metal, whose electrons carry and scatter heat, so Slack's estimate is left out."]}, "run_times": {"this_calculation": ["The learned potential PET-OMat, finite-difference Hessian to precondition DFT's relaxation, 2 runs (6 atoms): 11 to 12 s each on 4 vCPUs (Intel Xeon).", "VASP, optB86b-vdW relaxation in a fixed cell for the elastic constants, 2 runs (6 atoms, 13×13×13 k-mesh, 2 steps): 5.1 to 7.1 min each on 16 vCPUs (AMD EPYC).", "Together these used 3.3 vCPU-hours."]}}